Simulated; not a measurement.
{"formula": "ErGa3", "space_group": "Pm-3m", "property": "Bader charges", "method": {"name": "r²SCAN, with Bader's analysis of the density", "program": "our DFT code", "known_error": "In our tests on ten compounds of lanthanides with 4f in the core, our DFT code's charge on the lanthanide was 0.03 to 0.08 e higher than VASP's, and no other element's differed by more."}, "notes": ["A Bader charge is not an oxidation state: in a salt it's usually smaller, and in an alloy it also counts how the atoms share the space.", "Our own script averages the atoms' charges, and gives any maximum of the density on a bond between two like atoms of a non-metal or metalloid to those atoms.", "Electrons between the atoms, as in an electride, count as an atom's unless the density has a maximum there.", "The remaining notes are on the crystal's structure and ground state.", "A real form can lie above another if it is made at high pressure or temperature. DFT can also misrank two forms, as r²SCAN puts rutile above anatase, and hcp Co above bcc.", "Er is calculated as trivalent, with its 4f electrons held in the core, so their moment and levels are left out. Its PAW file is pslibrary's, regenerated with an added f projector that was set by agreement with VASP."], "caution": "The crystal's structure or ground state is in some doubt; see the notes after the results.", "values": {"mean_charges_e": {"Er": 1.38, "Ga": -0.46}, "mean_basin_volumes_Å3": {"Er": 15.5, "Ga": 19.6}}, "structure": {"cell": {"a": 4.204}, "sites": [["Er", "1a", 0, 0, 0], ["Ga", "3c", 0, 0.5, 0.5]], "relaxed_in": "r²SCAN", "starting_structure": "a measured one from the Crystallography Open Database"}, "ground_state": {"method": "r²SCAN", "program": "our DFT code", "energy_above_hull_meV_per_atom": 16, "magnetic_order_without_4f_moments": "none"}, "notes_on_the_results": {"notes": ["The remaining notes are on the crystal's structure and ground state.", "The crystal lies 16 meV per atom above another structure of this formula, one built by analogy with a form of DyGa₃, in space group P6_3/mmc."]}, "run_times": {"this_property": ["Our DFT code, r²SCAN single point with Bader charges (4 atoms, 2,916 k-points): 9 s on 4 vCPUs (AMD EPYC)."]}}